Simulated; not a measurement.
{"formula": "CaRuF6", "space_group": "P312", "property": "phonon spectrum", "method": {"name": "harmonic phonons by finite displacements in r²SCAN", "program": "The DFT code for the forces and phonopy 4.13 for the interpolation, with our own scripts for the force constants and sums", "known_error": "In our tests of r²SCAN on magnetic insulators, mostly with a U, the highest optical frequency at Γ, without any longitudinal shift, was typically 1% from the measured one and at worst 35% (17 crystals), and the entropy, which lacks the spins' part, up to 22% too low (4)."}, "notes": ["The force constants are from frozen waves at 6 distinct wavevectors, on a superlattice that is at least 10 Å across.", "In its magnetic state the force constants repeat in a cell 2 times the primitive one, in which modes are counted.", "The LO–TO splitting is from Born charges and ε∞ found by perturbation theory with PBEsol+U, on the crystal as relaxed in PBEsol+U, with a U of 3.5 eV on Ru, so the longitudinal modes and the highest frequency are less sure than the rest.", "The modes are counted in a larger cell than the crystal's primitive one, and each wave holds several of the crystal's own. So Γ, the zone's boundary and a wave that doubles the cell are here the larger cell's, and no frequency counts as the crystal's value at one of those.", "The sums over the modes are given whether or not the crystal survives to each temperature, and leave out anharmonicity, thermal expansion and the spins' part.", "An instability between the calculated wavevectors could be missed, as could a weak one to a uniform strain.", "The Debye temperature is that of a Debye spectrum with the same mean frequency, and can lie far from the usual one, which rests on the sound waves.", "Wavevectors q are in the reciprocal axes of the conventional cell.", "The remaining notes are on the crystal's structure and ground state.", "r²SCAN can choose the wrong magnetic order, or give one to a crystal that really has none."], "caution": "Some of these results are doubtful; see the notes after them.", "structure": {"cell": {"a": 5.152, "c": 5.043}, "sites": [["Ca", "1a", 0, 0, 0], ["Ru", "1d", "1/3", "2/3", 0.5], ["F", "6l", 0.0351, 0.366, 0.2721]], "relaxed_in": "r²SCAN", "starting_structure": "a calculated one from the Alexandria database"}, "values": {"has_imaginary_modes": false, "highest_frequency_cm-1": 671, "dispersion_in_the_larger_cell_cm-1": {"(ζ, 0, 0)": {"ζ = 0": [0, 0, 0, 47, 64, 72, 73, 81, 82, 84, 89, 125, 162, 165, 184, 185, 194, 201, 202, 221, 224, 241, 245, 249, 252, 258, 265, 270, 281, 288, 295, 300, 304, 304, 310, 315, 323, 440, 539, 540, 549, 562, 569, 574, 586, 619, 622, 645], "ζ = 1/4*": [15, 45, 54, 57, 63, 71, 72, 85, 88, 93, 106, 114, 167, 173, 183, 185, 192, 192, 200, 213, 227, 233, 242, 247, 248, 252, 268, 269, 279, 288, 290, 299, 303, 306, 320, 324, 334, 404, 540, 547, 553, 559, 565, 572, 595, 619, 622, 639], "ζ = 1/2": [39, 46, 53, 62, 69, 71, 77, 85, 85, 122, 129, 153, 157, 159, 159, 177, 193, 196, 201, 210, 223, 228, 239, 240, 248, 257, 260, 267, 278, 285, 289, 298, 306, 315, 325, 329, 359, 364, 542, 553, 555, 558, 561, 572, 597, 619, 620, 634]}, "(ζ, ζ, 0)": {"ζ = 0": [0, 0, 0, 47, 64, 72, 75, 81, 82, 83, 89, 125, 162, 164, 180, 184, 194, 202, 206, 222, 224, 241, 245, 249, 252, 258, 259, 270, 282, 289, 295, 297, 304, 304, 310, 318, 323, 440, 540, 540, 546, 562, 572, 574, 586, 619, 622, 645], "ζ = 1/3*": [43, 57, 62, 63, 69, 76, 76, 95, 106, 111, 128, 142, 159, 170, 172, 185, 195, 195, 201, 208, 216, 221, 232, 235, 250, 252, 268, 268, 274, 284, 295, 297, 309, 310, 321, 332, 334, 345, 535, 545, 556, 557, 559, 586, 617, 618, 622, 631], "ζ = 1/2": [39, 46, 53, 62, 69, 71, 77, 85, 85, 122, 129, 153, 157, 159, 159, 177, 193, 196, 201, 210, 223, 228, 239, 240, 248, 257, 260, 267, 278, 285, 289, 298, 306, 315, 325, 329, 359, 364, 542, 553, 555, 558, 561, 572, 597, 619, 620, 634]}, "(0, 0, ζ)": {"ζ = 0": [0, 0, 0, 47, 64, 72, 73, 81, 82, 82, 102, 125, 162, 163, 179, 184, 190, 194, 202, 221, 224, 241, 245, 252, 256, 258, 260, 269, 280, 285, 295, 296, 304, 304, 310, 323, 345, 440, 539, 540, 549, 551, 562, 574, 586, 619, 622, 670], "ζ = 1/4*": [42, 58, 58, 62, 68, 73, 74, 84, 92, 102, 116, 131, 166, 169, 179, 181, 183, 192, 213, 215, 229, 230, 237, 244, 248, 252, 268, 270, 274, 275, 287, 294, 310, 311, 320, 331, 346, 366, 540, 541, 547, 548, 558, 575, 611, 622, 624, 669], "ζ = 1/2": [32, 47, 54, 55, 64, 71, 87, 118, 121, 128, 133, 151, 156, 165, 170, 180, 182, 189, 210, 214, 221, 228, 229, 236, 248, 263, 263, 266, 267, 275, 275, 293, 294, 317, 317, 328, 339, 346, 539, 544, 545, 546, 548, 570, 620, 627, 636, 667]}}, "density_of_states": {"bin_width_cm-1": 40, "percent_of_modes": [1, 14, 7, 4, 11, 11, 12, 11, 6, 1, 0, 0, 0, 8, 5, 7, 1]}, "mean_frequency_cm-1": 278, "mean_frequency_by_element_cm-1": {"Ca": 217, "Ru": 271, "F": 290}, "debye_temperature_of_the_mean_frequency_K": 534, "widest_gap_cm-1": 94, "branch_groups": [{"branches": 38, "range_cm-1": [0, 441], "kinetic_energy_percent": {"F": 73, "Ca": 16, "Ru": 11}}, {"branches": 10, "range_cm-1": [535, 671], "kinetic_energy_percent": {"F": 82, "Ru": 18}}], "zero_point_energy_meV_per_atom": 51.8, "vibrational_free_energy_meV_per_atom": {"50 K": 51, "100 K": 48, "200 K": 34, "298 K": 12, "600 K": -96, "1000 K": -297}, "vibrational_entropy_J_per_K_mol_atoms": {"50 K": 3.0, "100 K": 8.3, "200 K": 18.2, "298 K": 26.0, "600 K": 41.7, "1000 K": 54.0}, "isochoric_heat_capacity_J_per_K_mol_atoms": {"50 K": 4.9, "100 K": 10.8, "200 K": 17.8, "298 K": 20.8, "600 K": 23.7, "1000 K": 24.5}, "isochoric_specific_heat_at_298_K_J_per_g_K": 0.654, "mean_on_site_force_constant_N_per_m": {"Ca": 134, "Ru": 720, "F": 130}, "rms_displacement_along_one_axis_at_298_K_Å": null, "rms_displacement_along_one_axis_at_0_K_Å": null, "rms_displacement_by_axis_at_298_K_Å": null}, "ground_state": {"method": "r²SCAN", "program": "dft", "energy_above_hull_meV_per_atom": 0, "magnetic_order": "antiferromagnetic", "kind_of_order_is_decided_in_this_method": false}, "notes_on_the_results": {"notes": ["No mode is imaginary at the wavevectors that were calculated. Between them the interpolation dips to 9i cm⁻¹ in a few modes, which is probably its own error.", "At Γ the optical modes are at 47, 64, 72, 73, 81, 82, 82, 89, 125, 162, 163, 179, 184, 190, 194, 201, 221, 224, 241, 245, 249, 252, 256, 258, 269, 280, 282, 295, 295, 304, 304, 304, 310, 323, 441, 539, 540, 545, 551, 562, 573, 574, 586, 619 and 622 cm⁻¹. That is without the field of a longitudinal wave, with which the highest is 670 cm⁻¹.", "On the zone's boundary, where a wave doubles the cell, the lowest mode at each point is 32 cm⁻¹ at q = (0, 0, 1/2), 39 cm⁻¹ at q = (1/2, 0, 0), 40 cm⁻¹ at q = (1/4, 0, 1/4), 46 cm⁻¹ at q = (1/2, −1/4, 1/4) and 59 cm⁻¹ at q = (1/4, 1/4, 1/4). The softest has 44% of its kinetic energy on F, 35% on Ru and 21% on Ca, and moves the atoms mostly perpendicular to c.", "The displacements are unsettled and may be far off, and the sums at 50 to 200 K are less sure than the rest, since they rest on the longest waves, which the interpolation makes too soft.", "The forces are those of its calculated antiferromagnetic order at 0 K.", "The dispersion's lines are in the reciprocal axes of the conventional cell, and run from Γ up to the wave that doubles the cell in which modes are counted, so each point also has the modes that are folded onto it. A point with * is interpolated, which is least sure for the lowest branches, and can make a real mode imaginary. At ζ = 0 the longitudinal modes have their shift for that direction. The moments make some equivalent directions unlike. Each line is only one of those, and its indices don't say which. Here the interpolation may well make the lowest modes too soft.", "The remaining notes are on the crystal's structure and ground state.", "The magnetic order is undecided, since the lowest states are too close to rank with confidence.", "In its magnetic order, a distortion strains the crystal by up to 0.9% and shifts atoms by up to 0.03 Å, which is averaged out in the structure that is given.", "Without a U, the gap in r²SCAN of a compound with moments on an open d shell can be several times too narrow.", "The ground state leaves out spin–orbit coupling, which is strong on Ru, and can change or remove the moments, and with them the order and any gap."]}, "run_times": {"this_property": ["r²SCAN single point, 220 runs (spin-polarised): from 65 s (32 atoms, 128 k-points) to 13 min (64 atoms, 64 k-points) on 16 vCPUs, summing to 12 h.", "PBEsol+U single point, 3 runs (32 atoms, spin-polarised): from 12 s (30 k-points) to 38 s (96 k-points) on 16 vCPUs, summing to 67 s.", "PBEsol+U search for the lowest filling of the orbitals (32 atoms, 9 k-points, spin-polarised, light settings): 4.5 min on 4 vCPUs (Intel Xeon).", "PBEsol+U relaxation (32 atoms, 30 k-points, spin-polarised, 7 steps): 20 s on 16 vCPUs (AMD EPYC).", "PBEsol+U single point with band energies, 2 runs (32 atoms, 96 k-points, spin-polarised): 34 s (bands at 21 k-points) and 46 s (bands at 42 k-points) on 16 vCPUs (AMD EPYC).", "PBEsol+U DFPT permittivity and Born charges with their ground state (32 atoms, 36 k-points, further k-points of its own for the field's response, spin-polarised): 6.7 min on 16 vCPUs (AMD EPYC).", "phonopy, phonon spectrum and thermal properties from given force constants (16 atoms): 13 s on 4 vCPUs (Intel Xeon).", "phonopy, phonon density of states from given force constants (16 atoms): 2 s on 4 vCPUs (AMD EPYC).", "phonopy, phonon dispersion from given force constants (16 atoms): 2 s on 4 vCPUs (AMD EPYC).", "Together these used 190 vCPU-hours."]}}